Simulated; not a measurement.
{"formula": "SnO2", "space_group": "P4_2/mnm", "property": "the optical frequencies, with the atoms that move in each", "method": {"name": "lattice dynamics at Γ, starting from the crystal as relaxed in RPBE", "program": "our DFT code", "run_in": "RPBE", "as_run": ["Our DFT code calculated the vibrations at Γ by perturbation theory in RPBE, for the relaxed crystal."], "in_general": "The harmonic frequencies at the zone centre of the primitive cell are calculated in the ground state's own method and magnetic order, for a metal or an insulator. They leave out the longitudinal shift, anharmonicity and the rest of the zone, so they can't show that a crystal is stable. Against 15 or more crystals' measurements, r²SCAN's and HSE06's highest frequency was typically 2 or 3% off, more if soft. Our DFT code gives the force constants, or VASP the forces on displaced atoms, from which our own scripts take them. The scripts impose the crystal's symmetry and the acoustic sum rule, and find the modes."}, "notes": ["Our DFT code calculated the vibrations at Γ by perturbation theory in RPBE, for the relaxed crystal."], "structure": {"cell": {"a": 4.875, "c": 3.251}, "sites": [["Sn", "2a", 0, 0, 0], ["O", "4f", 0.3069, 0.3069, 0]], "relaxed_in": "RPBE", "starting_structure": "a measured one from the Crystallography Open Database"}, "values": {"lowest_optical_vibration_at_Γ_in_cm⁻¹": 115, "highest_vibration_at_Γ_without_the_longitudinal_shift_in_cm⁻¹": 687}, "notes_on_the_results": {"notes": ["Optical vibrations at Γ in cm⁻¹, each with the element that has the largest share of its kinetic energy: 115 (100% O), 139 (93% Sn), 220 (×2, 81% O), 250 (×2, 94% Sn), 340 (100% O), 418 (79% O), 425 (×2, 100% O), 514 (93% O), 527 (×2, 92% O), 565 (100% O), 687 (100% O). In a polar crystal these are the transverse frequencies.", "Each element's frequency in cm⁻¹, if one of its atoms moved in every primitive cell, all in step, with the other atoms held, as a root mean square over sites and directions: Sn 206 and O 434. That leaves out the forces between an atom and its own copies, the nearest 3.3 Å away, so an atom that moved alone could be far faster. The root mean square of all the frequencies at Γ, with the three acoustic ones as zero, is 374 cm⁻¹."]}, "run_times": {"this_calculation": ["Our DFT code, RPBE DFPT Γ-point phonons with their ground state (6 atoms, 504 k-points): 44 s on 16 vCPUs (Intel Xeon)."]}}